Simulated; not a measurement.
{"formula": "CaReBr6", "space_group": "R-3", "property": "orbital make-up of the electronic states", "method": {"name": "r²SCAN+rVV10, with Löwdin's projections of the states", "program": "our DFT code", "known_error": "In our tests on 61 crystals, our DFT code and VASP agreed within 0.05 eV on a centre and 1 point on a share nine times in ten, but another choice of orbitals often changes a share by 10 to 60% of itself, and typically moves a centre by 0.1 eV, or by 0.3 for an early metal's d and 0.7 for a metal's p."}, "notes": ["Our DFT code projects the states on free atoms' orbitals, made orthogonal by Löwdin's method, and our own script averages over energy, so counts and shares are approximate.", "A shell's centre is the mean energy of the middle 80% of its filled states, over all its element's atoms, and its marks are the means around their 10% and 90% points. Its count includes its share of the bonds, so a formally empty shell has one too.", "Energies are from the valence-band top, and states are counted down to −12 eV, or −17 for Br 4p. A shell may have gaps between its marks, so its centre is a mean and needn't be a level. Weight in a distant band can pull a mark far out, and the centre too.", "The shares of the highest filled and the lowest empty state are means over any states that are degenerate with them. Those within 0.3 eV can differ, since a flatter band nearby can outweigh that state.", "The rest of the states lies in shells that aren't named, such as most elements' outer s, or in no orbital, as between the atoms. Most metals' empty p shells aren't projected on, so their neighbours' counts and shares take in part of that weight.", "The empty d shell of Ca is projected on for the shares, and not for the counts.", "The d shell of Ca is wide enough to take in part of the neighbours' states, so its weight in the filled states can be too high.", "These states are calculated without spin–orbit coupling, which would split Br 4p and Re 5d.", "The remaining notes are on the crystal's structure and ground state.", "Without a U, the gap in r²SCAN+rVV10 of a compound with moments on an open d shell can be several times too narrow.", "With spin–orbit coupling a gap in r²SCAN+rVV10 is usually too narrow, so it needn't be nearer the real one than the gap without.", "The magnetic orders were compared without spin–orbit coupling, which is strong on Re, and can change which is lowest.", "r²SCAN+rVV10 can choose the wrong magnetic order, or give one to a crystal that really has none."], "structure": {"cell": {"a": 6.622, "c": 18.353}, "sites": [["Ca", "3a", 0, 0, 0], ["Re", "3b", 0, 0, 0.5], ["Br", "18f", 0.0254, 0.3241, 0.4218]], "relaxed_in": "r²SCAN+rVV10", "starting_structure": "a calculated one from the Alexandria database"}, "values": {"filled_shells": {"Re 5d": {"electrons_per_atom": 5.1, "centre_eV": -2.91, "lower_mark_eV": -4.5, "upper_mark_eV": -0.2}, "Br 4p": {"electrons_per_atom": 5.4, "centre_eV": -2.38, "lower_mark_eV": -4.4, "upper_mark_eV": -0.9}}, "shares_within_0.3_eV_of_the_valence_band_top_percent": {"Br 4p": 56, "Re 5d": 42, "Ca 3d": 1, "the rest": 1}, "shares_within_0.3_eV_of_the_conduction_band_bottom_percent": {"Re 5d": 75, "Br 4p": 19, "Ca 3d": 2, "the rest": 3}, "shares_of_the_highest_filled_state_percent": {"Br 4p": 56, "Re 5d": 41, "Ca 3d": 2, "the rest": 1}, "shares_of_the_lowest_empty_state_percent": {"Re 5d": 78, "Br 4p": 13, "Ca 3d": 6, "the rest": 2}}, "ground_state": {"method": "r²SCAN+rVV10", "program": "our DFT code", "energy_above_hull_meV_per_atom": 38, "magnetic_order": "antiferromagnetic"}, "run_times": {"this_property": ["Our DFT code, r²SCAN+rVV10 single point with density of states, 2 runs (16 atoms, 48 k-points, 432-point k-mesh for the density of states, spin-polarised): 73 s to 2.3 min each on 16 vCPUs.", "Of these, the runs added for the analysis of the shells (methods run: r²SCAN+rVV10) used 19 vCPU-minutes.", "Of these, the runs added for the analysis of the band edges (methods run: r²SCAN+rVV10) used 37 vCPU-minutes.", "A calculation may also rest on runs that weren't added for it."]}}